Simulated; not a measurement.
{"formula": "K2Cu3FeF12", "space_group": "P-1", "property": "effective masses", "method": {"name": "r²SCAN+U without spin–orbit coupling or phonons, as the bare bands' conductivity masses, averaged over each edge's carriers at 300 K", "program": "The DFT code and BoltzTraP2 26.3.1", "known_error": "Our tests don't cover masses that fail their checks, or that are from a gap under 0.1 eV."}, "notes": ["Carrier masses, by BoltzTraP2 on the DFT code's bands in r²SCAN+U without spin–orbit coupling, whose gap is 0.07 eV. They are averaged over the carriers in all of a band edge's valleys at 300 K, with one relaxation time. Below, k is in the reciprocal axes of the conventional cell. The figures in these notes are only a guide, and aren't given as values.", "Values are capped at 50 mₑ. A heavier mass is only rough, and the interpolation's noise can make it far too light.", "These masses can depend strongly on the U, and with the same U two codes differed by a quarter in one of our tests. Real carriers in such a crystal may hop as small polarons, which are left out.", "The remaining notes are on the crystal's structure and ground state.", "r²SCAN+U can choose the wrong magnetic order, or give one to a crystal that really has none."], "caution": "Some of these results are doubtful; see the notes after them.", "structure": {"cell": {"a": 6.615, "b": 7.118, "c": 7.207, "alpha": 61.57, "beta": 87.74, "gamma": 62.91}, "sites": [["K", "2i", 0.4074, 0.646, 0.6996], ["Cu", "1a", 0, 0, 0], ["Cu", "1c", 0, 0.5, 0], ["Cu", "1d", 0.5, 0, 0], ["Fe", "1g", 0, 0.5, 0.5], ["F", "2i", 0.0421, 0.3722, 0.3016], ["F", "2i", 0.0856, 0.1651, 0.7373], ["F", "2i", 0.1248, 0.713, 0.9724], ["F", "2i", 0.302, 0.8795, 0.146], ["F", "2i", 0.3123, 0.4116, 0.5458], ["F", "2i", 0.3488, 0.2673, 0.0402]], "relaxed_in": "r²SCAN+U (U = 2.5 eV on Fe)", "starting_structure": "a guess, made by putting other elements into a known structure and scaling its cell"}, "values": {"electron_mass_mₑ": null, "hole_mass_mₑ": null}, "ground_state": {"method": "r²SCAN+U", "program": "dft", "energy_above_hull_meV_per_atom": 18, "magnetic_order": "ferrimagnetic"}, "notes_on_the_results": {"notes": ["Electrons, whose edge lies at the zone-boundary point k = (0.5, 0.5, 0): 0.87 mₑ at 2° from b, 12.3 at 17° from the normal to the ab plane and 39.6 at 3° from the normal to the bc plane, with a harmonic mean of 2.40. Their density-of-states mass, that of one band with both spins which would hold as many carriers as all their valleys do, is 4.16 mₑ. At the edge's own wavevector, the next band of its spin lies 0.28 eV higher. Among the states within 0.1 eV of the edge, that vertical distance falls to about 0.17 eV. The other spin's edge lies about 1.31 eV higher.", "Holes, whose edge lies at the zone-boundary point k = (0.5, 0.5, 0): 0.36 mₑ at 2° from b, 5.09 at 13° from the normal to the bc plane and 380 normal to the ab plane, with a harmonic mean of 1.00. Their density-of-states mass, that of one band with both spins which would hold as many carriers as all their valleys do, is 2.18 mₑ. At the edge's own wavevector, the next band of its spin lies 1.13 eV lower. Among the states within 0.1 eV of the edge, that vertical distance falls to about 1.00 eV. The other spin's edge lies about 1.00 eV lower.", "With a gap under 0.1 eV the masses are unsure, since a slight error in the levels could close it, or change a light mass greatly.", "The remaining notes are on the crystal's structure and ground state.", "The crystal's relaxation began in space group R-3m with 18 atoms in the primitive cell, and didn't keep that symmetry.", "The crystal has moments on Cu, which has no U, and in our tests on such compounds so narrow a gap in r²SCAN+U was typically a seventh of HSE06's."]}, "run_times": {"this_property": ["r²SCAN+U single point with band energies, 5 runs (18 atoms, 392 k-points, spin-polarised): from 87 s (bands at 269 k-points) to 1.9 min (bands at 267 k-points) on 16 vCPUs (Intel Xeon), summing to 8.1 min.", "BoltzTraP2, band interpolation and Boltzmann transport (18 atoms, 3 bands, 622 irreducible k-points): 8 s on 4 vCPUs (Intel Xeon).", "Together these used 2.2 vCPU-hours."]}}